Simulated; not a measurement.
{"formula": "HfO2", "space_group": "Fm-3m", "property": "effective masses", "method": {"name": "r²SCAN without spin–orbit coupling or phonons, as the bare bands' conductivity masses, averaged over each edge's carriers at 300 K", "program": "The DFT code and BoltzTraP2 26.3.1", "known_error": "In our tests against HSE06 with spin–orbit coupling, r²SCAN's mean masses were 8% off for the electrons of 12 semiconductors and 13% off for the holes of nine, which were mostly too light."}, "notes": ["The distance to the next band is the least at one k-point, among the states within 0.1 eV of the edge.", "The remaining notes are on the crystal's structure and ground state.", "The gap in r²SCAN is typically 20 to 30% too narrow, by our tests."], "structure": {"cell": {"a": 5.058}, "sites": [["Hf", "4a", 0, 0, 0], ["O", "8c", 0.25, 0.25, 0.25]], "relaxed_in": "r²SCAN", "starting_structure": "a calculated one from the Materials Project"}, "values": {"electron_mass_mₑ": 0.91, "electron_density_of_states_mass_mₑ": 1.9, "effective_density_of_conduction_states_at_300_K_per_cm3": 6.5e+19, "conduction_bottom_at": "X", "distance_to_the_next_conduction_band_eV": 1.54, "hole_mass_mₑ": 0.73, "hole_density_of_states_mass_mₑ": 2.8, "effective_density_of_valence_states_at_300_K_per_cm3": 1.2e+20, "valence_top_at": "X", "distance_to_the_next_valence_band_eV": 1.43}, "ground_state": {"method": "r²SCAN", "program": "dft", "energy_above_hull_meV_per_atom": 81, "magnetic_order": "none"}, "notes_on_the_results": {"notes": ["The remaining notes are on the crystal's structure and ground state.", "The crystal lies 81 meV per atom above another structure of this formula, a measured one (COD 1528988) in space group P2_1/c."]}, "run_times": {"this_property": ["r²SCAN single point with band energies, 6 runs (3 atoms, 7×7×7 k-mesh): from 1 s (bands at 72 k-points) to 3 s (bands at 242 k-points) on 4 vCPUs (AMD EPYC), summing to 12 s.", "BoltzTraP2, band interpolation and Boltzmann transport (3 atoms, 3 bands, 677 irreducible k-points): 82 s on 4 vCPUs (AMD EPYC).", "Together these used 6.3 vCPU-minutes."]}}